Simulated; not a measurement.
{"formula": "Cs2AgInCl6", "space_group": "Fm-3m", "property": "a calculation that gave no result", "of": "the paramagnet's gap, local moments and mass enhancement, from its d electrons' repulsion", "method": {"name": "DFT+DMFT, starting from the crystal as relaxed in r²SCAN+rVV10", "program": "Quantum ESPRESSO 7.5", "settings": {"double_counting": "following", "kelvin": 600, "anion_u": true}, "in_general": "Dynamical mean-field theory solves open d shells' density–density repulsion by quantum Monte Carlo, without magnetic order, spin–orbit coupling or correlations between atoms. It starts from DFT, with a fixed U lowering anions' p levels. U is from linear response (±0.5 eV), and J 70% of the atom's. Gaps are mostly within 1 eV of measurement (Fe₂O₃'s is nearly doubled), γ within about threefold. Some Mott insulators stay metallic. Its bands are r²SCAN's, or PBEsol's if that loop fails, lets a d count run away or loses a high spin. In our tests its gaps on r²SCAN's and PBEsol's bands differed by up to about 0.8 eV, either way. On r²SCAN's its γ was lower in 9 of 10 metals, typically by 15%, and so further below measurement in 8. On r²SCAN's bands over a third of the high-spin oxides of Mn, Fe and Co didn't settle, and so got no values. On PBEsol's, the fluoride MnF₂'s gap is 2 to 4 eV too narrow. Quantum ESPRESSO gives the bands and U. TRIQS gives the orbitals and lattice sums, and w2dynamics the Monte Carlo, which TRIQS repeats. Our own scripts run the loop, fit the self-energy, and derive gaps, masses and γ."}, "notes": ["Its times may leave out other runs that it had begun."], "structure": {"cell": {"a": 10.423}, "sites": [["Cs", "8c", 0.25, 0.25, 0.25], ["Ag", "4a", 0, 0, 0], ["In", "4b", 0.5, 0.5, 0.5], ["Cl", "24e", 0.2576, 0, 0]], "relaxed_in": "r²SCAN+rVV10", "starting_structure": "a measured one from the Crystallography Open Database"}, "notes_on_the_results": {"notes": ["In PBEsol without spin, the d shell of Ag has under 0.25 states in the nearest 1.5 eV of the filled bands or of the empty ones. That is this method's cut-off, so it finds no open shell to correlate."]}, "run_times": {"this_calculation": ["Quantum ESPRESSO, PBEsol ground state with its orbital projections (10 atoms): 18 s on 16 vCPUs (Intel Xeon)."]}}